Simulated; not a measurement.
{"formula": "La2Co2Sn", "space_group": "C2/c", "property": "magnetic ground state among collinear orders", "method": {"name": "r²SCAN", "program": "dft", "known_error": "On metals of V to Ni other than oxides and halides in our tests, it told rightly whether a magnet has a net moment or is an antiferromagnet in 82 of 96, made strong magnets' net moments 14% too large on average, and gave moments to 13 of 22 that have no magnetic order. Its competing phases and elements may have used any of our builds. Put on one zero, their energies agreed within 0.13 meV per atom in nine of ten, but about one magnetic run in fifty ended in another state."}, "notes": ["The moments are spins alone, and a site's is that within a sphere whose radius is about 0.4 of its atom's shortest bond.", "The values with spin–orbit coupling rest on a further run, with no atom moved and the spins started along c. All the others leave it out.", "r²SCAN puts the magnetic metals Cr, Fe and Co too low in energy beside many of their compounds, so one that has been made can seem unstable, most of all where that element is among its competing phases.", "Plain r²SCAN's moments in the antiferromagnetic metals that we tested were about right where the measured ones are large, but 1 to 2 μB too high where those are about 2 μB or less. Plain r²SCAN also gives moments, small or large, to many metals that have no magnetic order."], "caution": "Some of these results are doubtful; see the notes after them.", "structure": {"cell": {"a": 10.053, "b": 5.863, "c": 8.036, "beta": 103.56}, "sites": [["La", "8f", 0.1493, 0.1354, 0.15], ["Co", "8f", 0.1553, 0.3489, 0.4983], ["Sn", "4e", 0, 0.631, 0.25]], "relaxed_in": "r²SCAN", "starting_structure": "a guess, made by putting other elements into a known structure and scaling its cell"}, "values": {"magnetic_order": "antiferromagnetic", "kind_of_order_is_decided_in_this_method": true, "net_moment_μB_per_formula_unit": 0.0, "site_moments_μB": {"La": [0.08, -0.08], "Co": [1.6, -1.6]}, "with_spin_orbit": {"sizes_of_spin_moments_μB": {"Co": 1.59}}, "without_it_on_the_same_k_points": {"sizes_of_spin_moments_μB": {"Co": 1.6}}, "list_of_orders": [{"order": "the ground state's order (spins opposed in none of the Co–Co pairs at 2.23 Å, none at 3.58 Å, all at 4.42 Å and all at 4.48 Å)", "energy_meV_per_magnetic_atom": -15.1}, {"order": "parallel spins", "energy_meV_per_magnetic_atom": 0}, {"order": "spins opposed in none of the Co–Co pairs at 2.23 Å, half at 3.58 Å, half at 4.42 Å and all at 4.48 Å", "energy_meV_per_magnetic_atom": 9.5}, {"order": "spins opposed in none of the Co–Co pairs at 2.23 Å, all at 3.58 Å, all at 4.42 Å and none at 4.48 Å", "energy_meV_per_magnetic_atom": 15.1}, {"order": "spins opposed in all of the Co–Co pairs at 2.23 Å, all at 3.58 Å, none at 4.42 Å and all at 4.48 Å (0.9 μB on Co)", "energy_meV_per_magnetic_atom": 154}]}, "ground_state": {"method": "r²SCAN", "program": "dft", "energy_above_hull_meV_per_atom": 169}, "notes_on_the_results": {"notes": ["By their coarse meshes of k-points, the list's energies can be several meV off.", "Spins are parallel out to 3.60 Å, and opposed in all of the Co–Co pairs at 4.39 Å and in all at 4.45 Å. The spins form alternating (001) layers, 3.9 Å apart.", "This is the lowest state found from 13 collinear starts. The list's distances and energies, per Co, are from rougher runs with fewer k-points, on the structure relaxed from parallel spins. With the two compared states relaxed and with the full k-points, this state lies 21 meV per Co below parallel spins. The list leaves out further states, from +16.5 up."]}}